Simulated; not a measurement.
{"series": "Al(CH3CH(CH2)CH3)(Cp)* → Al(CH3CH(CH2)CH3)* + (Cp)* (CH3CH(CH2)CH3 is isobutyl, C4H9) (Cp is cyclopentadienyl, C5H5), on the clean faces of conductors", "what_changes": "the face", "about": "These values are gathered from the members' own records, and the series may have further members that aren't given here. A pair of members is compared in the methods that have both. The methods disagree on it if two put it in opposite orders, each by more than any stated margin, and it's otherwise too close to tell if one is within that margin. Signs are counted likewise. A percentage is null where the mean size is within the margin. Agreement between methods doesn't show that they're right.", "quantities": [{"quantity": "the reaction's energy, in eV", "methods_and_checks": ["Plane-wave PAW DFT. rev-vdW-DF2 made the structures and vibrations, from starts that learned potentials proposed, and r²SCAN+rVV10, optB88-vdW and RPBE are single points on those structures. optB88-vdW is close kin to rev-vdW-DF2, so their agreement shows little, and RPBE has no dispersion, so it binds large fragments too weakly. A star marks what is adsorbed. Each fragment is alone in its cell on a clean face, where a film that grows is crowded and rough. Energies are electronic, with no zero-point energy unless they say so. Against 9 binding energies of H, O and small molecules on Ru, Rh and Ir, derived from measurements, the mean absolute error was 0.33 eV (29% of the mean size) in rev-vdW-DF2, 0.49 (43%) in r²SCAN+rVV10, 0.33 (29%) in optB88-vdW and 0.29 (25%) in RPBE. In rev-vdW-DF2, all of them were too strong. RPBE's error is mostly that of NH₃ and two alkanes, which it binds too weakly or not at all. In rev-vdW-DF2, 7 differences between them of over 0.2 eV (0.61 on average) were 25% off, and 100% had the right sign. So rev-vdW-DF2 missed our pass mark (0.2 eV and 25%, with differences under 50% off and 85% right in sign). Trends between faces are barely tested. No measured case had a halogen, a precursor or a large ligand, or was on Mo or a compound. In all 26 whole reactions that were checked against tabulated enthalpies (of metal halides, carbonyls and RuO₄), all four methods put the way from the gaseous precursor to the film too far uphill, by a mean 1.6 to 1.9 eV a molecule (47% to 57% of the mean size). Their spread doesn't show this error, and how it's shared among the steps is unknown."], "members": [{"member": "Al₃Sc(111)", "rev-vdW-DF2": -0.95, "r²SCAN+rVV10": -1.02, "optB88-vdW": -0.9, "RPBE": -0.95}, {"member": "Al₃Ta(110)", "rev-vdW-DF2": 0.08, "r²SCAN+rVV10": 0.13, "optB88-vdW": 0.07, "RPBE": -0.15}, {"member": "Al₃Ti(110)", "rev-vdW-DF2": -0.04, "r²SCAN+rVV10": -0.04, "optB88-vdW": -0.05, "RPBE": -0.27}, {"member": "CoAl(110)", "note": "Al(CH3CH(CH2)CH3)(Cp)* had the program's warning on its electronic state: unconfirmed nonmagnetic state. Al(CH3CH(CH2)CH3)(Cp)* has a ring that lies on the slab, and holds its Al by only one carbon, so it's well on the way to splitting.", "rev-vdW-DF2": 0.15, "r²SCAN+rVV10": 0.21, "optB88-vdW": 0.13, "RPBE": -0.02}, {"member": "D0₂₃-ZrAl₃(110)", "rev-vdW-DF2": -0.19, "r²SCAN+rVV10": -0.2, "optB88-vdW": -0.18, "RPBE": -0.42}, {"member": "IrAl(110)", "note": "Al(CH3CH(CH2)CH3)(Cp)* has a ring that lies on the slab, and holds its Al by only one carbon, so it's well on the way to splitting.", "rev-vdW-DF2": 0.1, "r²SCAN+rVV10": 0.23, "optB88-vdW": 0.03, "RPBE": -0.1}, {"member": "NiAl(100)", "note": "Al(CH3CH(CH2)CH3)(Cp)* has a ring that lies on the slab, and holds its Al by only one carbon, so it's well on the way to splitting.", "rev-vdW-DF2": -1.02, "r²SCAN+rVV10": -1.16, "optB88-vdW": -0.99, "RPBE": -1.32}, {"member": "NiAl(110)", "rev-vdW-DF2": -0.13, "r²SCAN+rVV10": -0.37, "optB88-vdW": 0.07, "RPBE": 0.05}, {"member": "Ni₂Al₃(10-11)", "rev-vdW-DF2": -0.94, "r²SCAN+rVV10": -0.91, "optB88-vdW": -0.98, "RPBE": -1.17}, {"member": "RhAl(110)", "note": "Al(CH3CH(CH2)CH3)(Cp)* has a ring that lies on the slab, and holds its Al by only one carbon, so it's well on the way to splitting.", "rev-vdW-DF2": -0.03, "r²SCAN+rVV10": 0.07, "optB88-vdW": -0.1, "RPBE": -0.28}, {"member": "RuAl(100)", "rev-vdW-DF2": 0.39, "r²SCAN+rVV10": 0.61, "optB88-vdW": 0.39, "RPBE": 0.08}, {"member": "RuAl(110)", "note": "Al(CH3CH(CH2)CH3)(Cp)* has a ring that lies on the slab, and holds its Al by only one carbon, so it's well on the way to splitting.", "rev-vdW-DF2": -0.41, "r²SCAN+rVV10": -0.55, "optB88-vdW": -0.36, "RPBE": -0.58}, {"member": "γ-TiAl(110)", "rev-vdW-DF2": -0.24, "r²SCAN+rVV10": -0.26, "RPBE": -0.46}, {"member": "η₂-CuAl(001)", "rev-vdW-DF2": -0.43, "r²SCAN+rVV10": -0.21, "optB88-vdW": -0.48, "RPBE": -0.58}, {"member": "θ-CuAl₂(001)", "rev-vdW-DF2": -0.19, "r²SCAN+rVV10": -0.2, "optB88-vdW": -0.09, "RPBE": -0.38}, {"member": "θ-CuAl₂(101)", "rev-vdW-DF2": -0.13, "r²SCAN+rVV10": -0.21, "optB88-vdW": -0.03, "RPBE": -0.24}]}, {"quantity": "the barrier, as the rise from the reactants to the highest of them, the top and the products, in eV", "methods_and_checks": ["Plane-wave PAW DFT. rev-vdW-DF2 made the structures and vibrations, from starts that learned potentials proposed, and r²SCAN+rVV10, optB88-vdW and RPBE are single points on those structures. optB88-vdW is close kin to rev-vdW-DF2, so their agreement shows little, and RPBE has no dispersion, so it binds large fragments too weakly. A star marks what is adsorbed. Each fragment is alone in its cell on a clean face, where a film that grows is crowded and rough. Energies are electronic, with no zero-point energy unless they say so. Against 15 barriers of small molecules on Ru, Rh, Ir and NiAl, derived from measurements (three are those of functionals that match molecular beams, one of them RPBE), the mean absolute error was 0.41 eV (46% of the mean size) in rev-vdW-DF2, 0.50 (55%) in r²SCAN+rVV10, 0.35 (39%) in optB88-vdW and 0.16 (18%) in RPBE. On average rev-vdW-DF2 put the 7 from the gas 0.56 eV (77%) too low, the 5 splittings on the surface 0.29 eV (31%) too low and the 3 recombinations 0.28 eV (22%) too high. In rev-vdW-DF2, 29 differences between them of over 0.2 eV (0.87 on average) were 58% off, and 86% had the right sign. So rev-vdW-DF2 missed our pass mark (0.2 eV and 25%, with differences under 50% off and 85% right in sign). RPBE met it. Trends between faces are barely tested. No measured case had a halogen, a precursor or a large ligand, or was on Mo or a silicide. In all 26 whole reactions that were checked against tabulated enthalpies (of metal halides, carbonyls and RuO₄), all four methods put the way from the gaseous precursor to the film too far uphill, by a mean 1.6 to 1.9 eV a molecule (47% to 57% of the mean size). Their spread doesn't show this error, and how it's shared among the steps is unknown."]}]}